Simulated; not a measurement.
{"formula": "InSb3Se6", "space_group": "P2_1/m", "property": "relaxed structure and formation energy", "method": {"name": "r²SCAN+rVV10", "program": "dft", "known_error": "On crystals of molecules or chains in our tests, it missed measured formation enthalpies by 0.07 eV per atom and volumes by 3% on average. Its competing phases and elements may have used any of our builds. Put on one zero, their energies agreed within 0.13 meV per atom in nine of ten, but about one magnetic run in fifty ended in another state."}, "notes": ["The values with spin–orbit coupling rest on a further run, with no atom moved. All the others leave it out.", "The hull is built from a list of measured and predicted phases of these elements, in the same method. Most of those were relaxed by a learned potential and then loosely by DFT, which in a few left the potential's cell as it was.", "A label such as Sb1 counts that element's sites, in the structure's order.", "The formation energy is relative to fcc In, rhombohedral Sb and trigonal Se.", "Our list of phases has no other structure of this formula, so none was compared."], "caution": "Some of these results are doubtful; see the notes after them.", "structure": {"cell": {"a": 9.44, "b": 3.988, "c": 14.643, "beta": 89.5}, "sites": [["In", "2e", 0.1462, 0.25, 0.4466], ["Sb", "2e", 0.3278, 0.25, 0.9621], ["Sb", "2e", 0.5105, 0.25, 0.6373], ["Sb", "2e", 0.9738, 0.25, 0.2013], ["Se", "2e", 0.0237, 0.25, 0.6136], ["Se", "2e", -0.038, 0.25, -0.0893], ["Se", "2e", 0.3213, 0.25, 0.2976], ["Se", "2e", 0.5911, 0.25, 0.9097], ["Se", "2e", 0.6615, 0.25, 0.4854], ["Se", "2e", 0.6984, 0.25, 0.1831]], "relaxed_in": "r²SCAN+rVV10", "before_relaxation": {"source": "a calculated one from the Alexandria database", "space_group": "P2_1/m", "cell": {"a": 12.287, "b": 4.089, "c": 13.129, "beta": 98.25}, "sites": [["In", "2e", 0.0894, 0.25, 0.429], ["Sb", "2e", 0.3704, 0.25, 0.9583], ["Sb", "2e", 0.5756, 0.25, 0.6187], ["Sb", "2e", 0.9035, 0.25, 0.1281], ["Se", "2e", 0.0509, 0.25, 0.6271], ["Se", "2e", 0.1333, 0.25, 0.0082], ["Se", "2e", 0.2545, 0.25, 0.3317], ["Se", "2e", 0.5681, 0.25, 0.889], ["Se", "2e", 0.5934, 0.25, 0.4226], ["Se", "2e", 0.7119, 0.25, 0.1903]]}}, "values": {"formation_energy_eV_per_atom": -0.379, "energy_above_hull_meV_per_atom": 12, "cohesive_energy_eV_per_atom": 3.1, "band_gap_eV": 0.38, "gap_is_direct": true, "least_direct_gap_eV": 0.38, "density_g_per_cm3": 5.75, "volume_Å3_per_atom": 27.56, "magnetic_order": "none", "formation_energy_with_spin_orbit_eV_per_atom": -0.373, "band_gap_with_spin_orbit_eV": 0.34, "least_direct_gap_with_spin_orbit_eV": 0.34, "dimensions_of_bonding": 1, "is_polar": false, "nearest_neighbours_Å": {"Sb–Se": 2.59, "In–Se": 2.7}, "neighbours": {"In": "6 Se at 2.70 to 2.88 Å [InSe₆ octahedron, angles 84 to 96°]", "Sb1": "5 Se (1 at 2.59, 2 at 2.85 and 2 at 2.93 Å)", "Sb2": "5 Se (1 at 2.63, 2 at 2.73 and 2 at 3.15 Å)", "Sb3": "5 Se (1 at 2.62, 2 at 2.65 and 2 at 3.36 Å) [SbSe₃ trigonal pyramid; 1 more Se at 3.58 Å]", "Se1": "3 In (1 at 2.70 and 2 at 2.71 Å) and 2 Sb at 3.36 Å", "Se2": "2 Sb at 2.65 Å (98° apart)", "Se3": "1 In at 2.73 Å and 2 Sb at 2.73 Å", "Se4": "3 Sb (1 at 2.59 and 2 at 2.85 Å)", "Se5": "3 Sb (1 at 2.63 and 2 at 3.15 Å) and 2 In at 2.88 Å", "Se6": "3 Sb (1 at 2.62 and 2 at 2.93 Å)"}, "shortest_distances_of_other_pairs_Å": {"In–In": 3.74, "In–Sb": 3.96, "Sb–Sb": 3.98}, "lowest_mixture_of_other_formulas": [{"formula": "Sb2Se3", "space_group": "Pnma", "share_of_atoms": 0.5, "formation_energy_eV_per_atom": -0.289, "structure_is_from": "the Materials Project"}, {"formula": "InSbSe3", "space_group": "Pnma", "share_of_atoms": 0.5, "formation_energy_eV_per_atom": -0.492, "structure_is_from": "the Materials Project"}], "energy_above_that_mixture_meV_per_atom": 12}, "notes_on_the_results": {"notes": ["DFT reaches this structure both by itself and after a learned potential has taken the relaxation's first steps. No distortion of lower symmetry was looked for, except any that an order of spins or orbitals brings, so the crystal may be unstable against one.", "With a gap as narrow as this crystal's, r²SCAN+rVV10 can put the wrong valley lowest, as it does in Ge.", "The crystal's relaxation moved far from the starting structure.", "Through its 6 Se, In shares edges with 4 In and 4 Sb, and corners with 6 Sb. Through its 5 Se, Sb1 shares edges with 4 Sb, and corners with 2 Sb (Sb–Se–Sb 99°). Through its 5 Se, Sb2 shares edges with 3 In and 4 Sb, and corners with 2 In. Through its 5 Se, Sb3 shares edges with 1 In and 2 Sb, and corners with 4 In and 2 Sb (Sb–Se–Sb 99°).", "The strongest bonds, judged by their lengths, form chains, and the shortest contact between those is Sb–Se at 3.15 Å.", "No moments survive from a start with parallel spins.", "The band gap is direct, at the zone-boundary point k = (0.5, 0, 0). Here k is in the reciprocal axes of the conventional cell.", "Spin–orbit coupling changes the gap by at most a third, and on average narrows the direct gaps by under a third of the least one, so the bands are taken not to be inverted by it. Its band edges weren't searched for again with spin–orbit coupling, so its gap with that may be too wide.", "In r²SCAN+rVV10, a gap as narrow as this crystal's is often half the real one, or less."]}, "run_times": {"relaxation_and_ground_state": ["The learned potential PET-MAD, first guess at the structure, which DFT may not use (20 atoms): 14 s on 4 vCPUs (Intel Xeon).", "r²SCAN+rVV10 single point, 3 runs (20 atoms): from 23 s (30 k-points) to 35 s (18 k-points, spin-polarised) on 4 vCPUs (Intel Xeon 6975P-C), summing to 91 s.", "r²SCAN+rVV10 relaxation, 3 runs (20 atoms): from 11 s (72 k-points, 2 steps) to 44 s (18 k-points, 23 steps) on 16 vCPUs, summing to 90 s.", "r²SCAN+rVV10 relaxation, 2 runs (20 atoms, 20 k-points): 27 s (2 steps) and 39 s (8 steps) on 4 vCPUs (Intel Xeon 6975P-C).", "r²SCAN+rVV10 single point with band energies, 2 runs (20 atoms, 48 k-points): 76 s (bands at 22 k-points) and 2.5 min (bands at 97 k-points) on 4 vCPUs (Intel Xeon Platinum 8488C).", "r²SCAN+rVV10+SOC single point with band energies (20 atoms, 30 k-points, bands at 10 k-points): 4 s on one H100 GPU.", "Together these used 51 vCPU-minutes and 4 s of an H100."]}}